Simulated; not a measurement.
{"formula": "La2Cu2Zn", "space_group": "Cmmm", "property": "electric field gradients and quadrupole couplings", "method": {"name": "r²SCAN", "program": "dft", "known_error": "In our tests on 74 crystals, 83 quadrupole couplings of various elements lay typically 10% from the measured ones, and within 25% four times in five, though small ones can be far off."}, "notes": ["The gradients are for atoms at rest. Vzz is the tensor's principal value of largest size. A coupling is the size of eQVzz/h, for the isotope's tabulated quadrupole moment Q (Stone, IAEA, INDC(NDS)-0833, 2021)."], "caution": "Some of these results are doubtful; see the notes after them.", "structure": {"cell": {"a": 4.093, "b": 14.441, "c": 3.865}, "sites": [["La", "4i", 0, 0.1221, 0], ["Cu", "4j", 0, 0.2977, 0.5], ["Zn", "2c", 0.5, 0, 0.5]], "relaxed_in": "r²SCAN", "starting_structure": "a calculated one, made by putting other elements into a structure from the Materials Project or the Crystallography Open Database and relaxing it with the learned potential PET-OMat"}, "values": {"sites": {"La": {"Vzz_1e21_V_per_m2": 4.12, "asymmetry": 0.35, "isotope": "139La", "quadrupole_coupling_size_MHz": 20.5, "highest_NQR_line_MHz": 4.34}, "Cu": {"Vzz_1e21_V_per_m2": 5.51, "asymmetry": 0.4, "Vzz_axis": "along c", "isotope": "63Cu", "quadrupole_coupling_size_MHz": 29.3, "highest_NQR_line_MHz": 15.0}, "Zn": {"Vzz_1e21_V_per_m2": -3.0, "asymmetry": 0.4, "isotope": "67Zn", "quadrupole_coupling_size_MHz": 8.84, "highest_NQR_line_MHz": 2.58}}}, "ground_state": {"method": "r²SCAN", "program": "dft", "energy_above_hull_meV_per_atom": 21, "magnetic_order": "none"}, "notes_on_the_results": {"notes": ["By Löwdin's projections, Cu's d orbitals hold 9.71 electrons, and dxy + dx²−y² − (dxz + dyz)/2 − dz² is +0.01, with z along the axis of Vzz. These counts move charge from anions to cations, so they compare only between sites with like neighbours, and to about 0.03 electron. A positive imbalance makes Vzz more positive, but uneven p orbitals, which aren't counted, often outweigh it.", "At La and Zn, a coarser mesh of k-points may change the gradient by up to a quarter, or by 0.04 × 10²¹ V/m² where it is small.", "The remaining notes are on the crystal's structure and ground state.", "The crystal's relaxation began in space group C2/m with 10 atoms in the primitive cell, and ended within 0.03 Å of the higher symmetry of space group Cmmm."]}, "run_times": {"this_property": ["r²SCAN single point with electric field gradients (5 atoms, 3,600 k-points): 22 s on 16 vCPUs (AMD EPYC).", "r²SCAN single point with electric field gradients (5 atoms, 1,728 k-points): 32 s on 4 vCPUs (AMD EPYC).", "r²SCAN single point (5 atoms, 792 k-points): 28 s on 4 vCPUs (AMD EPYC).", "Together these used 9.9 vCPU-minutes."]}}